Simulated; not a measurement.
{"formula": "HgCl2", "space_group": "Pnma", "property": "the gap and the moments in a hybrid functional", "method": {"name": "a hybrid functional, starting from the crystal as relaxed in r²SCAN+rVV10", "program": "dft", "settings": {"hybrid": "r2SCANh"}, "run_in": "r²SCANh", "as_run": ["The DFT code calculated the crystal as relaxed in r²SCAN+rVV10, with no atom moved, in r²SCANh, which has 10% exact exchange at every range, with the rest of exchange and correlation from r²SCAN."], "in_general": "Bands and any moments are made self-consistent in the hybrid from the ground state's magnetic order, with atoms held and without spin–orbit coupling. The less a crystal screens, the more exact exchange it needs. In our tests against 125 nonmagnetic solids' measured gaps, HSE06 was mostly nearer where PBE0 gave under 5 eV, which averaged 0.5 too wide. PBE0 was nearer above. Beyond 6.5 eV both fell short. The DFT code gives the levels and the moments, and our own scripts find the band edges among them."}, "notes": ["The DFT code calculated the crystal as relaxed in r²SCAN+rVV10, with no atom moved, in r²SCANh, which has 10% exact exchange at every range, with the rest of exchange and correlation from r²SCAN."], "values": {"band_gap_by_r²SCANh_in_eV": 3.96}, "structure": {"cell": {"a": 12.642, "b": 5.863, "c": 4.269}, "sites": [["Hg", "4c", 0.1249, 0.25, 0.0462], ["Cl", "4c", 0.2676, 0.25, 0.3831], ["Cl", "4c", 0.4833, 0.25, 0.7941]], "relaxed_in": "r²SCAN+rVV10", "starting_structure": "a measured one from the Crystallography Open Database"}, "notes_on_the_results": {"notes": ["Band gap (r²SCANh): 3.96 eV, direct, at Γ. r²SCAN+rVV10's own gap is 3.16 eV, and direct."]}, "run_times": {"this_calculation": ["r²SCANh single point with band energies (12 atoms, 30 k-points, bands at 8 k-points): 2.7 min on 16 vCPUs (Intel Xeon)."]}}